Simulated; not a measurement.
{"formula": "Ca2Cu3O5", "space_group": "Cmmm", "property": "dielectric response", "method": {"name": "r²SCAN finite displacements for the vibrations and the Born charges, by forces and Berry phases, and HSE06 perturbation theory for the electronic permittivity, at 0 K, in its magnetic order and averaged over that order's domains", "program": "dft", "known_error": "In our tests of this method on magnetic insulators in which HSE06 gave a value, most of them with a U, the electronic permittivity was typically 5% from the measured one (12 crystals, whose mean errors reached 10%), and the static one typically 7% (15, many measured at room temperature, whose mean errors reached 21%)."}, "notes": ["Perturbation theory here doesn't take r²SCAN with spin, so the electronic permittivity is HSE06's, on the same structure.", "The indices and the reflectance, at normal incidence, hold well below the gap and above the vibrations, and the polarisability is by Clausius and Mossotti's relation. A single permittivity is a mean over directions, and the single index and the reflectance follow from the mean electronic permittivity. The principal indices are listed lowest first, and the birefringence is their spread.", "Tensors have x along a and y in the plane of a and b, and a Born tensor is that of the atom at its site's listed position, with a row for each direction of the field. An element's sites are numbered in the structure's order.", "The listed frequencies are harmonic, at Γ and transverse, with each degenerate set given once. Stability away from Γ wasn't calculated.", "The remaining notes are on the crystal's structure and ground state.", "r²SCAN can choose the wrong magnetic order, or give one to a crystal that really has none."], "caution": "Some of these results are doubtful; see the notes after them.", "values": {"static_permittivity": 12.1, "electronic_permittivity": 4.81, "ionic_permittivity": 7.28, "refractive_index": 2.19, "principal_refractive_indices": [1.875, 2.28, 2.394], "birefringence": 0.519, "reflectance_below_the_gap": 0.14, "electronic_polarisability_Å3_per_formula_unit": 15.7, "static_permittivity_tensor": [[13.2, 0, 0], [0, 11.6, 0], [0, 0, 11.5]], "electronic_permittivity_tensor": [[5.73, 0, 0], [0, 5.2, 0], [0, 0, 3.51]], "born_charges_e": [{"site": "Ca", "mean": 2.46, "tensor": [[2.32, 0, 0], [0, 2.35, 0], [0, 0, 2.71]]}, {"site": "Cu1", "mean": 1.75, "tensor": [[2.63, 0, 0], [0, 2.31, 0], [0, 0, 0.3]]}, {"site": "Cu2", "mean": 1.89, "tensor": [[2.57, 0, 0], [0, 2.59, 0], [0, 0, 0.52]]}, {"site": "O1", "mean": -2.13, "tensor": [[-3.22, 0, 0], [0, -1.63, 0], [0, 0, -1.54]]}, {"site": "O2", "mean": -2.25, "tensor": [[-2.86, 0, 0], [0, -2.76, 0], [0, 0, -1.12]]}, {"site": "O3", "mean": -1.92, "tensor": [[-1.74, 0, 0], [0, -2.51, 0], [0, 0, -1.5]]}], "infrared_active_frequencies_cm-1": [93, 120, 160, 169, 211, 220, 235, 256, 257, 318, 376, 540, 558, 581, 625], "permittivity_that_each_adds": [0.02, 0.03, 0.06, 1.0, 0.84, 0.84, 0.28, 0.06, 1.36, 0.83, 0.53, 0.45, 0.27, 0.48, 0.24], "other_optical_frequencies_cm-1": [47, 144, 158, 162, 204, 227, 240, 277, 307, 500, 601, 621], "highest_polar_longitudinal_frequency_cm-1": 712}, "structure": {"cell": {"a": 3.857, "b": 19.076, "c": 3.192}, "sites": [["Ca", "4i", 0, 0.1005, 0], ["Cu", "2c", 0.5, 0, 0.5], ["Cu", "4j", 0, 0.3004, 0.5], ["O", "2d", 0, 0, 0.5], ["O", "4j", 0, 0.2, 0.5], ["O", "4j", 0, 0.3999, 0.5]], "relaxed_in": "r²SCAN", "starting_structure": "a calculated one, made by putting other elements into a structure from the Materials Project or the Crystallography Open Database and relaxing it with the learned potential PET-OMat"}, "ground_state": {"method": "r²SCAN", "program": "dft", "energy_above_hull_meV_per_atom": 28, "magnetic_order": "antiferromagnetic"}, "notes_on_the_results": {"notes": ["Of the 7.28 that the ions add to the mean permittivity, 1.36 comes from the vibration at 257 cm⁻¹ (kinetic energy 78% O and 16% Cu), 1.00 from that at 169 cm⁻¹ (66% Ca and 32% Cu) and 0.84 from that at 211 cm⁻¹ (66% Ca and 27% Cu). The polar vibrations' mean frequency, weighted by what each adds and taken over inverse squares, is 251 cm⁻¹.", "The lowest optical vibration's kinetic energy is 43% O, 35% Cu and 22% Ca, and the highest one's 90% O and 10% Cu.", "Where the gap without exact exchange is narrow or closed, as it is here, HSE06's electronic permittivity can be far off.", "Whether it has a gap depends on its magnetic state, since it is a metal in at least one other that was tried.", "The structure's symmetry forbids piezoelectricity.", "For comparison, the crystal was relaxed again and calculated wholly in PBEsol, with a U of 7 eV on Cu. Its volume there is 0.4% smaller. Its gap on the k-mesh is then 0.88 eV. That gives a mean electronic permittivity of 8.14 and a static one of 16.7, with the lowest vibration at 16 cm⁻¹. That relaxation, and any run in PBEsol with phonons or Berry phases, count in this record's times, but not in its values.", "The remaining notes are on the crystal's structure and ground state.", "Learned potentials relaxed some other structures of this formula and put them higher, and DFT didn't calculate them, so one may still be lower.", "Without a U, the gap in r²SCAN of a compound with moments on an open d shell can be several times too narrow."]}, "run_times": {"this_property": ["r²SCAN finite-difference Γ-point phonons with their ground state (20 atoms, 108 k-points, spin-polarised): 28 min on 16 vCPUs (AMD EPYC).", "r²SCAN single point with Berry-phase polarisation, 21 runs (20 atoms, 256 k-points, spin-polarised): 2.7 to 9.8 min each on 16 vCPUs, summing to 1.8 h.", "HSE06 single point (20 atoms, 36 k-points, spin-polarised): 73 s on 16 vCPUs (AMD EPYC).", "HSE06 DFPT permittivity and Born charges with their ground state (20 atoms, 36 k-points, spin-polarised): 65 min on 32 vCPUs (AMD EPYC).", "PBEsol+U single point, 4 runs (20 atoms, spin-polarised): from 9 s (24 k-points, light settings) to 15 s (36 k-points) on 4 vCPUs (AMD EPYC), summing to 47 s.", "PBEsol+U single point (20 atoms, 192 k-points, spin-polarised): 11 s on 16 vCPUs (AMD EPYC).", "PBEsol+U search for the lowest filling of the orbitals, 2 runs (20 atoms, 16 k-points, spin-polarised, light settings): 7 to 11 s each on 4 vCPUs (AMD EPYC).", "PBEsol+U relaxation (20 atoms, 36 k-points, spin-polarised, 6 steps): 9 s on 16 vCPUs (AMD EPYC).", "PBEsol+U single point with band energies, 3 runs (20 atoms, 192 k-points, spin-polarised): from 16 s (bands at 30 k-points) to 31 s (bands at 164 k-points) on 16 vCPUs (AMD EPYC), summing to 67 s.", "PBEsol+U DFPT Γ-point phonons, permittivity and Born charges with their ground state (20 atoms, 120 k-points, further k-points of its own for the field's response, spin-polarised): 3.5 min on 16 vCPUs (AMD EPYC).", "Together these used 73 vCPU-hours."]}}